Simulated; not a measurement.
{"formula": "PtAg2Ga8", "space_group": "C2/m", "property": "electric field gradients and quadrupole couplings", "method": {"name": "r²SCAN", "program": "dft", "known_error": "These runs use's own PAW data, which differ from the ground state's."}, "notes": ["The gradients are for atoms at rest. Vzz is the tensor's principal value of largest size. A coupling is the size of eQVzz/h, for the isotope's tabulated quadrupole moment Q (Stone, IAEA, INDC(NDS)-0833, 2021). A site's number counts its element's sites in the structure's order.", "Spin–orbit coupling is left out, which can move the gradients at and beside Pt. In our tests it moved some heavy elements' by next to nothing, and Bi's in Bi₂Se₃ by over half.", "We haven't compared a gradient at Pt with measurement, so the known error doesn't cover it."], "caution": "Some of these results are doubtful; see the notes after them.", "values": {"sites": {"Pt": {"Vzz_1e21_V_per_m2": -4.66, "asymmetry": 0.68, "Vzz_axis": "along b"}, "Ag": {"Vzz_1e21_V_per_m2": 7.26, "asymmetry": 0.33}, "Ga1": {"Vzz_1e21_V_per_m2": -3.97, "asymmetry": 0.5, "isotope": "69Ga", "quadrupole_coupling_size_MHz": 16.4, "highest_NQR_line_MHz": 8.54}, "Ga2": {"Vzz_1e21_V_per_m2": -9.02, "asymmetry": 0.58, "isotope": "69Ga", "quadrupole_coupling_size_MHz": 37.3, "highest_NQR_line_MHz": 19.7}, "Ga3": {"Vzz_1e21_V_per_m2": -4.1, "asymmetry": 0.57, "isotope": "69Ga", "quadrupole_coupling_size_MHz": 17.0, "highest_NQR_line_MHz": 8.93}, "Ga4": {"Vzz_1e21_V_per_m2": 14.5, "asymmetry": 0.14, "isotope": "69Ga", "quadrupole_coupling_size_MHz": 60.2, "highest_NQR_line_MHz": 30.2}}}, "structure": {"cell": {"a": 17.028, "b": 4.353, "c": 5.329, "beta": 95.12}, "sites": [["Pt", "2a", 0, 0, 0], ["Ag", "4i", 0.3227, 0, 0.4492], ["Ga", "4i", 0.1316, 0, 0.8033], ["Ga", "4i", 0.122, 0, 0.3081], ["Ga", "4i", 0.2926, 0, 0.9303], ["Ga", "4i", 0.5055, 0, 0.7359]], "relaxed_in": "r²SCAN", "starting_structure": "a calculated one from the Alexandria database"}, "ground_state": {"method": "r²SCAN", "program": "dft", "energy_above_hull_meV_per_atom": 71, "magnetic_order": "none"}, "notes_on_the_results": {"notes": ["At Pt, a coarser mesh of k-points changes the gradient by 11%.", "By Löwdin's projections in the DFT code, Pt's d orbitals hold 8.94 electrons, and dxy + dx²−y² − (dxz + dyz)/2 − dz² is −0.02, with z along the axis of Vzz. These counts move charge from anions to cations, so they compare only between sites with like neighbours, and to about 0.03 electron. A positive imbalance makes Vzz more positive, but uneven p orbitals, which aren't counted, often outweigh it.", "The gradient at Pt is what is left of large parts that cancel.", "At Ag, Ga1, Ga2, Ga3 and Ga4, a coarser mesh of k-points may change the gradient by up to a quarter, or by 0.04 × 10²¹ V/m² where it is small."]}, "run_times": {"this_property": ["r²SCAN single point with electric field gradients (11 atoms, 960 k-points): 45 s on 4 vCPUs (Intel Xeon).", "r²SCAN single point with electric field gradients on a coarser k-mesh as a check (11 atoms, 450 k-points): 47 s on 4 vCPUs (Intel Xeon).", "r²SCAN single point (11 atoms, 480 k-points): 21 s on 16 vCPUs (AMD EPYC).", "Together these used 12 vCPU-minutes."]}}